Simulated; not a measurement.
{"formula": "Mg5Au2Sn2", "space_group": "Cmce", "property": "Mössbauer parameters", "of": {"nucleus": "119Sn"}, "method": {"name": "r²SCAN", "program": "dft", "known_error": "In our tests its isomer shifts missed 27 measured ones by 0.12 mm/s on average, and its splittings were typically a quarter off, and too large for tin(II)."}, "notes": ["The parameters are for atoms at rest. Velocities are for the γ ray of 23.87 keV. The splitting has the sign of eQVzz, for the excited level's tabulated quadrupole moment Q of −132 mb (Stone, IAEA, INDC(NDS)-0833, 2021).", "The isomer shift is against CaSnO₃ or SnO₂, from the density at the nucleus by a straight line that is fitted to the measured shifts of 27 sites. How well it ranks similar crystals hasn't been tested.", "Spin–orbit coupling is left out, which can move the gradients at and beside Au and Sn. In our tests it moved some heavy elements' by next to nothing, and Bi's in Bi₂Se₃ by over half.", "Where the asymmetry is near 1, the signs and Vzz's axis say little."], "structure": {"cell": {"a": 14.549, "b": 7.335, "c": 7.395}, "sites": [["Mg", "4a", 0, 0, 0], ["Mg", "16g", 0.1204, 0.1603, 0.3374], ["Au", "8f", 0, 0.1382, 0.6384], ["Sn", "8d", 0.2117, 0, 0]], "relaxed_in": "r²SCAN", "starting_structure": "a calculated one from the Alexandria database"}, "values": {"sites": {"Sn": {"isomer_shift_mm_per_s": 2.43, "quadrupole_splitting_mm_per_s": -0.8, "Vzz_1e21_V_per_m2": 8.65, "asymmetry": 0.88, "Vzz_axis": "at 87° to its shortest bond (to Mg)"}}}, "ground_state": {"method": "r²SCAN", "program": "dft", "energy_above_hull_meV_per_atom": 98, "magnetic_order": "none"}, "notes_on_the_results": {"notes": ["At Sn, a coarser mesh of k-points changes the quadrupole splitting by 0.05 mm/s.", "By Löwdin's projections, Sn's valence shell holds 1.83 s and 3.65 p electrons, of which the p orbital along the axis of Vzz holds 1.10 electrons, and the two across it 1.27 each on average. These counts move charge from anions to cations, so they compare only between sites with like neighbours, and to about 0.03 electron. In our tests an imbalance of under 0.2 electron followed the gradient poorly. In a few test crystals an s electron was worth about +3.6 mm/s of shift, and a p electron −0.4."]}, "run_times": {"this_property": ["r²SCAN single point with electric field gradients, 2 runs (18 atoms): 19 s (560 k-points) and 29 s (300 k-points) on 16 vCPUs.", "r²SCAN single point (18 atoms, 300 k-points): 32 s on 16 vCPUs (Intel Xeon).", "Together these used 21 vCPU-minutes."]}}